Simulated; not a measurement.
{"formula": "Ca4Au3", "space_group": "R-3m", "property": "Bader charges", "method": {"name": "r²SCAN, with Bader's analysis of the density", "program": "our DFT code", "known_error": "In our tests on over 100 crystals, our DFT code's and VASP's mean charges of an element differed by 0.01 e in the median, and by about 0.3 e at most, in perchlorates, where our DFT code's match a calculation with all the electrons."}, "notes": ["Sites are numbered by element in the order of the structure's list, and are given only where an element's atoms differ by 0.05 e or more.", "A Bader charge is not an oxidation state: in a salt it's usually smaller, and in an alloy it also counts how the atoms share the space.", "Our own script averages the atoms' charges, and gives any maximum of the density on a bond between two like atoms of a non-metal or metalloid to those atoms.", "Electrons between the atoms, as in an electride, count as an atom's unless the density has a maximum there.", "The values leave out spin–orbit coupling."], "values": {"mean_charges_e": {"Ca": 1.34, "Au": -1.79}, "charges_of_unlike_sites_e": {"Au1": -1.53, "Au2": -1.92}, "mean_basin_volumes_Å3": {"Ca": 15.6, "Au": 41.2}}, "structure": {"cell": {"a": 5.072, "c": 25.044}, "sites": [["Ca", "6c", 0, 0, 0.1244], ["Ca", "6c", 0, 0, 0.3741], ["Au", "3a", 0, 0, 0], ["Au", "6c", 0, 0, 0.2482]], "relaxed_in": "r²SCAN", "starting_structure": "a calculated one from the Alexandria database"}, "ground_state": {"method": "r²SCAN", "program": "our DFT code", "energy_above_hull_meV_per_atom": 58, "magnetic_order": "none"}, "run_times": {"this_property": ["Our DFT code, r²SCAN single point with Bader charges (7 atoms, 500 k-points): 16 s on 4 vCPUs (AMD EPYC)."]}}